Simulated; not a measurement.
{"formula": "Ba3WO6", "space_group": "R-3", "property": "electronic permittivity and Born charges", "method": {"name": "HSE06 perturbation theory, with the ions held, on the structure from r²SCAN", "program": "dft", "known_error": "In our tests of HSE06 on 19 crystals without moments, the electronic permittivity was typically 2% from the measured one, and at worst 35% too low."}, "notes": ["The indices and the reflectance, at normal incidence, hold well below the gap and above the vibrations, and the polarisability is by Clausius and Mossotti's relation. A single permittivity is a mean over directions, and the single index and the reflectance follow from the mean electronic permittivity. The principal indices are listed lowest first, and the birefringence is their spread.", "Tensors have x along a and y in the plane of a and b, and a Born tensor is that of the atom at its site's listed position, with a row for each direction of the field. An element's sites are numbered in the structure's order.", "The structure's stability wasn't tested in HSE06.", "The values leave out spin–orbit coupling.", "The remaining notes are on the crystal's structure and ground state.", "In a wide-gap oxide of Ti, V, Nb, Ta, Mo or W, the gap in r²SCAN is typically 0 to 15% below the measured edge of absorption, by our tests."], "structure": {"cell": {"a": 10.314, "c": 12.033}, "sites": [["Ba", "18f", 0.0392, 0.269, 0.2076], ["W", "3a", 0, 0, 0], ["W", "3b", 0, 0, 0.5], ["O", "18f", 0.0245, 0.1633, 0.9059], ["O", "18f", 0.0229, 0.1674, 0.4105]], "relaxed_in": "r²SCAN", "starting_structure": "a calculated one from the Alexandria database"}, "values": {"electronic_permittivity": 3.63, "refractive_index": 1.9, "principal_refractive_indices": [1.877, 1.918, 1.918], "birefringence": 0.04, "reflectance_below_the_gap": 0.097, "electronic_polarisability_Å3_per_formula_unit": 20.6, "electronic_permittivity_tensor": [[3.68, 0, 0], [0, 3.68, 0], [0, 0, 3.52]], "born_charges_e": [{"site": "Ba", "mean": 2.75, "tensor": [[2.52, -0.07, -0.18], [-0.02, 3.08, 0], [-0.32, 0.09, 2.64]]}, {"site": "W1", "mean": 7.19, "tensor": [[6.78, 0.08, 0], [-0.08, 6.78, 0], [0, 0, 8.0]]}, {"site": "W2", "mean": 7.32, "tensor": [[7.97, 0.29, 0], [-0.29, 7.97, 0], [0, 0, 6.02]]}, {"site": "O1", "mean": -2.58, "tensor": [[-2.1, 0.47, -0.48], [0.52, -3.17, 1.17], [-0.54, 1.28, -2.47]]}, {"site": "O2", "mean": -2.59, "tensor": [[-1.89, 0.57, -0.42], [0.6, -3.36, 1.21], [-0.36, 1.08, -2.51]]}]}, "ground_state": {"method": "r²SCAN", "program": "dft", "energy_above_hull_meV_per_atom": 66, "magnetic_order": "none"}, "notes_on_the_results": {"notes": ["The remaining notes are on the crystal's structure and ground state.", "The crystal lies 66 meV per atom above another structure of this formula, one built by analogy with a form of Sr₃WO₆, in space group P1."]}, "run_times": {"this_property": ["HSE06 single point (20 atoms, 2×2×2 k-mesh): 11 s on 16 vCPUs (Intel Xeon).", "HSE06 DFPT permittivity and Born charges with their ground state (20 atoms, 2×2×2 k-mesh, further k-points of its own for the field's response): 27 s on 16 vCPUs (AMD EPYC).", "Together these used 10 vCPU-minutes."]}}